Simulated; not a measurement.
{"material": "amorphous Al₇₁B₂₀Si₉ oxide", "family": "silicate glasses and oxynitrides", "design": {"base": "Al", "second": "B", "second_percent": 20, "third": "Si", "third_percent": 9, "fourth": null, "fourth_percent": 0, "nitrogen": 0}, "nominal_atomic_percent": {"Al": 27.9, "B": 7.86, "O": 60.71, "Si": 3.54}, "method": "One cell of this glass, which learned potentials quenched from the melt and DFT then relaxed. One cell's values scatter about the glass's. Springs kept the hot anions from pairing. So fast a quench leaves more disorder than a real glass has, and the composition may really crystallise or unmix. VASP then calculated the cells in r²SCAN+rVV10 at one k-point, without spin. A cell counts as relaxed if no force is over 0.15 eV/Å. A learned potential proposes how the ions follow a strain or a field, and directions in which it slides are pinned. That can leave one cell's modulus a fifth too high. The moduli are Voigt's averages, an upper bound. Neighbours are counted within 1.32 times the cation's usual distance to its three nearest anions, and their means are over the cations. The mean bond length averages each kind of bond's median. The formation energy is from the elements' crystals and molecules, whose runs had their own cutoff and k-meshes, with no correction. The electrons' responses are plain r²SCAN's. The spectrum is of independent electrons on a finer mesh, with the empty bands raised by HSE06's shift. Tauc's line is fitted where α is 30,000 to 200,000 per cm, and no gap is given where it ends well below the cells' lowest transitions. The index is at 633 nm, from ε∞ in a finite field, with that spectrum's dispersion.", "check_against_measurements": {"summary": "Against measurements on dense films and bulk glasses of oxides and oxynitrides, this method's mean error, and its root-mean-square error in a change, were: density 1% low and 5% (45 cases); Young's modulus 18% low and 21% (29 cases); index 1% high and 3% (34 cases); dielectric constant κ 3% low and 37% (76 cases); Tauc gap 13% low and 23% (31 cases, and 1 with no value). Over amorphous materials of all sorts, they were 1% high and 2% for 50 bond lengths, and 1% high and 13% for 53 coordination numbers. No formation energy or thermal conductivity was compared.", "properties": {"density": {"bar": "met", "least_change_taken_as_resolved": "12%"}, "Young's modulus": {"bar": "missed, with an error in a change of 21% (23% among films), against a bar of 11% and 64% for predicting no change", "least_change_taken_as_resolved": "26%"}, "refractive index": {"bar": "missed, with an error in a change of 4.1% among films, against a bar of 3.5% and 19% for predicting no change", "least_change_taken_as_resolved": "7%"}, "dielectric constant κ": {"bar": "missed, with an error in a change of 37% (45% among films), against a bar of 15% and 90% for predicting no change", "least_change_taken_as_resolved": "45%"}, "Tauc gap": {"bar": "missed, with an error in a change of 23%, against a bar of 9% and 39% for predicting no change", "least_change_taken_as_resolved": "26%"}, "mean bond length": {"bar": "missed, with an error in a change of 2.7% among films, against a bar of 2% and 22% for predicting no change", "least_change_taken_as_resolved": "4%"}, "mean coordination number": {"bar": "missed, with an error in a change of 13% (15% among films), against a bar of 10% and 69% for predicting no change", "least_change_taken_as_resolved": "17%"}}}, "atoms_in_the_cell": {"Al": 28, "B": 8, "O": 60, "Si": 3}, "density_g_per_cm3": 2.873, "youngs_modulus_gpa": 121.967, "mean_coordination": 4.205, "mean_bond_length_angstrom": 1.721, "formation_energy_ev_per_atom": -3.039, "static_dielectric_constant": 6.913, "refractive_index": 1.624, "tauc_gap_ev": 5.93, "bulk_modulus_gpa": 81.408, "shear_modulus_gpa": 48.775, "electronic_dielectric_constant": 2.601, "hse06_gap_between_levels_at_gamma_ev": 5.587, "failures": [], "structure_from_the_learned_potential": {"cubic_cell_side_angstrom": 10.299, "positions_angstrom": {"Al": [[5.523, 6.756, 9.772], [3.919, 8.497, 1.404], [7.659, 1.681, 2.236], [5.02, 2.527, 1.192], [0.15, 1.767, 3.567], [10.289, 1.246, 0.355], [2.334, 2.597, 7.374], [9.883, 1.391, 7.963], [9.115, 8.891, 10.254], [5.949, 3.793, 4.026], [4.061, 5.405, 1.865], [6.715, 2.621, 8.984], [3.07, 1.241, 9.836], [5.146, 6.566, 4.41], [4.896, 4.835, 7.084], [5.452, 8.016, 6.99], [5.186, 2.241, 6.331], [8.071, 2.342, 5.215], [9.521, 9.338, 5.613], [1.96, 6.327, 3.825], [7.969, 5.473, 5.678], [0.696, 6.311, 9.302], [2.454, 0.713, 2.357], [3.853, 8.94, 4.494], [5.534, 9.823, 9.244], [3.063, 10.15, 7.078], [9.471, 3.677, 0.06], [3.399, 4.451, 9.39]], "B": [[1.263, 5.232, 1.198], [1.897, 5.087, 6.621], [0.13, 6.704, 6.5], [1.607, 0.301, 4.77], [0.17, 7.466, 1.979], [0.2, 3.289, 5.727], [7.692, 0.499, 7.599], [6.614, 9.674, 1.078]], "O": [[3.525, 1.559, 1.252], [1.133, 3.758, 6.649], [5.645, 8.366, 4.097], [8.816, 2.22, 1.029], [1.093, 6.128, 7.449], [2.257, 8.893, 8.01], [0.269, 8.079, 9.374], [7.391, 5.279, 7.36], [9.453, 2.594, 6.329], [0.381, 3.296, 4.41], [8.403, 8.977, 4.332], [7.082, 8.162, 6.395], [0.044, 2.514, 9.336], [7.561, 4.0, 4.77], [9.631, 5.8, 5.878], [2.075, 5.57, 5.353], [2.028, 5.363, 10.05], [5.917, 1.733, 10.235], [0.697, 7.368, 3.23], [5.233, 9.518, 0.758], [4.013, 0.278, 8.77], [4.419, 9.194, 6.225], [5.554, 3.187, 7.801], [6.513, 10.262, 7.865], [7.104, 6.505, 4.496], [4.704, 6.886, 1.098], [3.393, 9.543, 2.772], [4.943, 3.808, 5.476], [3.514, 7.23, 3.921], [9.673, 8.478, 1.548], [8.834, 0.069, 6.921], [5.118, 5.183, 3.263], [3.585, 1.592, 6.538], [6.544, 1.602, 5.495], [5.235, 8.122, 8.727], [3.076, 4.559, 7.386], [0.045, 8.021, 6.348], [7.339, 9.155, 0.04], [0.734, 1.122, 1.992], [7.983, 1.739, 8.157], [2.587, 8.307, 0.335], [2.326, 5.384, 2.27], [9.53, 5.301, 9.22], [2.875, 2.781, 9.089], [2.354, 9.641, 5.312], [1.625, 0.259, 10.117], [6.136, 2.708, 2.584], [0.472, 6.455, 1.041], [7.254, 6.532, 9.743], [0.449, 4.116, 1.218], [4.32, 4.09, 0.74], [7.662, 3.936, 9.69], [1.301, 1.127, 7.401], [2.125, 1.311, 3.988], [8.662, 1.739, 3.668], [9.519, 0.127, 9.535], [0.241, 0.298, 4.786], [7.03, 0.081, 2.104], [4.806, 5.447, 8.857], [5.004, 6.421, 6.215]], "Si": [[7.145, 8.156, 4.788], [7.918, 5.363, 8.889], [1.7, 8.994, 9.475]]}}, "structure_relaxed_by_dft": {"cubic_cell_side_angstrom": 10.291, "positions_angstrom": {"Al": [[5.523, 6.745, 9.77], [3.902, 8.483, 1.41], [7.655, 1.675, 2.241], [5.017, 2.528, 1.202], [0.157, 1.785, 3.555], [10.279, 1.239, 0.347], [2.334, 2.591, 7.373], [9.873, 1.386, 7.953], [9.093, 8.882, 10.224], [5.946, 3.803, 4.014], [4.052, 5.402, 1.866], [6.712, 2.616, 8.988], [3.081, 1.234, 9.833], [5.137, 6.562, 4.407], [4.902, 4.831, 7.08], [5.46, 8.017, 6.984], [5.191, 2.23, 6.334], [8.067, 2.334, 5.213], [9.516, 9.342, 5.597], [1.95, 6.326, 3.825], [7.968, 5.469, 5.669], [0.698, 6.306, 9.302], [2.45, 0.717, 2.356], [3.842, 8.933, 4.495], [5.545, 9.799, 9.245], [3.072, 10.142, 7.076], [9.459, 3.669, 0.061], [3.403, 4.442, 9.381]], "B": [[1.259, 5.223, 1.192], [1.902, 5.087, 6.623], [0.137, 6.705, 6.497], [1.608, 0.326, 4.775], [0.158, 7.466, 1.97], [0.198, 3.298, 5.726], [7.678, 0.493, 7.581], [6.598, 9.673, 1.089]], "O": [[3.527, 1.557, 1.257], [1.139, 3.756, 6.649], [5.635, 8.365, 4.088], [8.8, 2.207, 1.022], [1.102, 6.126, 7.452], [2.253, 8.882, 7.992], [0.26, 8.071, 9.356], [7.388, 5.277, 7.349], [9.444, 2.595, 6.328], [0.375, 3.313, 4.406], [8.404, 8.975, 4.312], [7.088, 8.154, 6.381], [0.037, 2.511, 9.327], [7.552, 3.992, 4.769], [9.628, 5.796, 5.876], [2.074, 5.572, 5.35], [2.025, 5.342, 10.047], [5.914, 1.731, 10.241], [0.688, 7.365, 3.223], [5.215, 9.499, 0.768], [4.018, 0.264, 8.767], [4.419, 9.183, 6.219], [5.558, 3.182, 7.799], [6.505, 10.234, 7.856], [7.098, 6.499, 4.486], [4.694, 6.876, 1.094], [3.373, 9.536, 2.774], [4.955, 3.794, 5.473], [3.505, 7.225, 3.918], [9.644, 8.472, 1.529], [8.829, 0.073, 6.903], [5.106, 5.182, 3.263], [3.588, 1.59, 6.533], [6.56, 1.574, 5.529], [5.237, 8.102, 8.719], [3.085, 4.552, 7.386], [0.046, 8.023, 6.336], [7.32, 9.182, 0.026], [0.733, 1.123, 1.983], [7.973, 1.73, 8.158], [2.576, 8.296, 0.33], [2.319, 5.382, 2.275], [9.528, 5.293, 9.205], [2.881, 2.772, 9.087], [2.36, 9.655, 5.309], [1.627, 0.261, 10.106], [6.132, 2.7, 2.595], [0.47, 6.455, 1.028], [7.26, 6.539, 9.74], [0.428, 4.114, 1.228], [4.315, 4.085, 0.745], [7.654, 3.937, 9.689], [1.302, 1.127, 7.392], [2.118, 1.338, 3.98], [8.661, 1.748, 3.665], [9.52, 0.119, 9.509], [0.24, 0.315, 4.781], [7.02, 0.078, 2.121], [4.818, 5.43, 8.859], [5.009, 6.415, 6.213]], "Si": [[7.143, 8.153, 4.768], [7.917, 5.361, 8.881], [1.693, 8.986, 9.457]]}}, "run_times": ["melt and quench on the learned potential PET-MAD-S 1.6 (with VASP's single points, to correct its pressure), 6 runs (99 to 102 atoms): 2,876 to 3,684 s each on 4 vCPUs (Intel Xeon).", "r²SCAN+rVV10 relaxation in VASP, 6 runs (99 to 102 atoms): 179 to 384 s each on 16 vCPUs (AMD EPYC, Intel Xeon).", "r²SCAN response to a field in VASP, 4 runs (99 to 102 atoms): 426 to 1,468 s each on 16 vCPUs (AMD EPYC, Intel Xeon).", "r²SCAN+rVV10 force constants in VASP, 4 runs (99 to 102 atoms): 300 to 580 s each on 16 vCPUs (AMD EPYC, Intel Xeon).", "r²SCAN+rVV10 elastic constants in VASP, 6 runs (99 to 102 atoms): 505 to 778 s each on 16 vCPUs (AMD EPYC, Intel Xeon).", "HSE06 levels in VASP, 4 runs (99 to 102 atoms): 119 to 164 s each on 16 vCPUs (AMD EPYC, Intel Xeon).", "r²SCAN optical spectrum in VASP, 4 runs (99 to 102 atoms): 345 to 534 s each on 16 vCPUs (AMD EPYC, Intel Xeon)."]}